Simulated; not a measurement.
{"material": "amorphous As₁₅Ge₁₀Se₇₅", "family": "selector and phase-change alloys", "design": {"base": "Se", "second": "Ge", "second_percent": 10, "third": "As", "third_percent": 15, "fourth": null, "fourth_percent": 0}, "nominal_atomic_percent": {"As": 15.0, "Ge": 10.0, "Se": 75.0}, "method": "One cell of this glass, which learned potentials quenched from the melt and DFT then relaxed. One cell's values scatter about the glass's. The melts were cooled under a load, which was chosen to bring six trial glasses near their measured densities. So fast a quench leaves more disorder than a real glass has, and the composition may really crystallise or unmix. VASP then calculated the cells in r²SCAN+rVV10 at one k-point, without spin. A cell counts as relaxed if no force is over 0.15 eV/Å. A learned potential proposes how the ions follow a strain or a field, and directions in which it slides are pinned. That can leave one cell's modulus a fifth too high. The moduli are Voigt's averages, an upper bound. Neighbours are counted within 0.4 Å of the sum of their covalent radii but not across four-membered rings, and their means are over the atoms. The mean bond length averages each kind of bond's median. The formation energy is from the elements' crystals and molecules, whose runs had their own cutoff and k-meshes, with no correction. The electrons' responses are plain r²SCAN's. The spectrum is of independent electrons on a finer mesh, with the empty bands raised by HSE06's shift. Tauc's line is fitted where α is 100,000 to 400,000 per cm. The index is at 1550 nm, from that spectrum alone. The index leaves out the defects' absorption, below the Tauc gap or under 0.25 eV in r²SCAN. A nearly gapless cell's index can be a fifth from the others'.", "check_against_measurements": {"summary": "Against measurements on chalcogenide films and glasses, this method's mean error, and its root-mean-square error in a change, were: density 3% low and 4% (32 cases, and 1 with no value); Young's modulus 14% low and 20% (32 cases); index 7% high and 11% (18 cases); dielectric constant κ 4% high and 24% (8 cases, and 2 with no value); Tauc gap 22% low and 29% (27 cases). Over amorphous materials of all sorts, they were 1% high and 2% for 50 bond lengths, and 1% high and 13% for 53 coordination numbers. Between like materials the Tauc gap did no better than predicting no change. There were too few cases to judge dielectric constant κ. No formation energy or thermal conductivity was compared.", "properties": {"density": {"bar": "met", "least_change_taken_as_resolved": "10%"}, "Young's modulus": {"bar": "missed, with an error in a change of 20%, against a bar of 13% and 44% for predicting no change", "least_change_taken_as_resolved": "22%"}, "refractive index": {"bar": "missed, with an error in a change of 11%, against a bar of 3.5% and 22% for predicting no change", "least_change_taken_as_resolved": "13%"}, "mean bond length": {"bar": "missed, with an error in a change of 2.7% among films, against a bar of 2% and 22% for predicting no change", "least_change_taken_as_resolved": "4%"}, "mean coordination number": {"bar": "missed, with an error in a change of 13% (15% among films), against a bar of 10% and 69% for predicting no change", "least_change_taken_as_resolved": "17%"}}, "failed": {"Tauc gap, between like materials": "an error in a change of 29%, against a bar of 9% and 24% for predicting no change"}}, "atoms_in_the_cell": {"As": 16, "Ge": 10, "Se": 77}, "density_g_per_cm3": 4.144, "youngs_modulus_gpa": 11.485, "mean_coordination": 2.35, "mean_bond_length_angstrom": 2.389, "formation_energy_ev_per_atom": -0.047, "static_dielectric_constant": 8.454, "refractive_index": 2.551, "tauc_gap_ev": 1.721, "bulk_modulus_gpa": 10.561, "shear_modulus_gpa": 4.354, "electronic_dielectric_constant": 6.39, "hse06_gap_between_levels_at_gamma_ev": 1.886, "failures": [], "structure_from_the_learned_potential": {"cubic_cell_side_angstrom": 14.603, "positions_angstrom": {"As": [[14.521, 4.263, 12.422], [1.61, 2.944, 1.203], [13.246, 1.649, 14.117], [13.975, 8.633, 1.342], [11.816, 13.599, 1.007], [6.719, 14.547, 2.582], [5.837, 4.649, 3.819], [11.089, 7.921, 12.905], [5.339, 7.382, 9.214], [3.612, 5.609, 1.059], [13.985, 0.375, 5.586], [13.438, 4.76, 6.75], [12.768, 9.712, 7.677], [7.068, 9.071, 0.071], [8.192, 14.57, 13.773], [3.709, 2.832, 5.654]], "Ge": [[8.302, 11.883, 7.517], [8.674, 14.444, 10.148], [2.87, 13.371, 10.245], [0.678, 11.887, 8.941], [4.439, 1.737, 9.013], [5.97, 11.844, 1.334], [5.209, 9.028, 6.491], [1.534, 8.769, 7.179], [7.141, 6.651, 12.119], [11.314, 6.113, 9.843]], "Se": [[7.552, 1.157, 11.772], [0.421, 1.902, 12.507], [3.093, 9.8, 5.749], [7.356, 12.564, 9.607], [12.119, 1.784, 4.983], [13.032, 3.907, 4.532], [13.104, 11.396, 3.832], [2.684, 2.804, 7.839], [1.216, 9.595, 9.368], [7.669, 6.928, 1.163], [10.148, 13.197, 6.742], [4.422, 7.089, 3.611], [6.76, 6.933, 3.497], [10.572, 8.254, 10.593], [12.48, 11.185, 13.368], [5.286, 9.608, 1.55], [2.926, 0.812, 4.643], [13.885, 3.501, 0.96], [10.781, 4.136, 11.015], [9.117, 6.522, 13.474], [8.923, 1.619, 8.551], [10.344, 10.082, 13.661], [12.024, 6.726, 6.452], [13.044, 7.232, 3.052], [8.861, 0.497, 6.472], [13.639, 9.723, 11.953], [13.684, 6.389, 9.834], [6.112, 12.248, 13.605], [9.911, 1.631, 13.976], [5.377, 0.125, 7.592], [5.676, 9.761, 8.692], [3.779, 11.999, 13.257], [5.733, 8.442, 12.762], [10.312, 5.711, 7.696], [0.978, 5.464, 5.893], [0.712, 12.201, 3.931], [13.248, 12.092, 7.802], [10.664, 1.082, 1.526], [0.645, 13.065, 11.003], [6.468, 1.034, 0.441], [8.088, 12.563, 2.107], [2.791, 3.97, 13.972], [14.377, 1.208, 7.825], [0.82, 1.714, 4.199], [12.048, 1.456, 8.345], [1.637, 11.204, 2.019], [10.746, 13.483, 10.751], [4.664, 4.483, 10.951], [0.906, 8.839, 13.082], [14.384, 4.161, 10.043], [5.596, 6.725, 6.893], [9.095, 9.646, 7.645], [14.105, 14.295, 0.651], [12.076, 4.487, 12.927], [11.997, 0.85, 10.61], [1.932, 4.878, 2.617], [7.552, 6.658, 9.803], [2.552, 12.978, 7.932], [10.899, 9.999, 6.154], [10.856, 7.105, 2.142], [6.063, 3.447, 9.369], [5.881, 1.819, 6.034], [6.485, 12.136, 5.948], [9.718, 4.266, 4.114], [6.063, 4.613, 12.81], [4.6, 13.302, 2.546], [4.025, 11.427, 11.021], [1.979, 6.497, 7.734], [3.731, 0.815, 11.068], [11.663, 13.17, 3.373], [6.628, 10.073, 4.886], [14.197, 9.026, 5.845], [5.357, 4.025, 1.61], [1.494, 8.912, 2.46], [0.144, 7.007, 14.328], [10.52, 4.82, 1.947], [7.801, 3.065, 3.65]]}}, "structure_relaxed_by_dft": {"cubic_cell_side_angstrom": 14.748, "positions_angstrom": {"As": [[14.509, 4.385, 12.47], [1.69, 3.199, 1.096], [13.323, 1.842, 14.376], [14.03, 8.65, 1.528], [11.901, 13.767, 0.988], [6.173, 0.163, 2.185], [6.284, 4.383, 3.826], [11.392, 8.155, 12.985], [5.518, 7.33, 9.431], [3.772, 5.789, 1.396], [14.396, 0.384, 5.645], [13.441, 4.732, 6.833], [12.911, 9.818, 7.807], [7.078, 9.03, 0.124], [8.074, 14.686, 13.686], [3.816, 3.03, 5.81]], "Ge": [[8.44, 11.837, 7.544], [8.874, 14.534, 10.075], [2.726, 13.812, 10.378], [0.654, 12.065, 9.083], [4.413, 1.948, 9.204], [5.799, 11.982, 1.156], [5.237, 8.938, 6.622], [1.502, 8.848, 7.353], [7.47, 6.573, 12.408], [11.35, 6.275, 9.957]], "Se": [[7.66, 1.118, 11.618], [0.326, 2.027, 12.73], [3.122, 9.804, 5.937], [7.575, 12.623, 9.632], [12.576, 1.68, 4.684], [13.324, 3.919, 4.556], [13.165, 11.563, 3.824], [2.669, 2.931, 7.911], [1.193, 9.767, 9.522], [7.77, 6.988, 1.343], [10.209, 13.12, 6.567], [4.585, 7.041, 3.936], [6.88, 6.862, 3.656], [10.705, 8.466, 10.713], [12.715, 11.378, 13.498], [5.3, 9.713, 1.603], [3.31, 0.898, 4.785], [14.07, 3.696, 1.04], [10.789, 4.306, 11.169], [9.409, 6.851, 13.814], [9.125, 1.497, 8.405], [10.602, 10.251, 13.854], [12.054, 6.719, 6.494], [13.171, 7.219, 3.253], [8.834, 0.262, 6.401], [13.811, 9.845, 12.114], [13.718, 6.498, 9.907], [6.149, 12.051, 13.554], [9.877, 1.514, 13.992], [5.519, 0.385, 7.812], [5.879, 9.667, 8.794], [3.899, 11.455, 13.015], [5.729, 8.044, 13.107], [10.319, 5.875, 7.821], [0.883, 5.516, 6.098], [0.659, 12.292, 3.916], [13.347, 12.214, 7.953], [10.664, 1.052, 1.417], [0.558, 13.25, 11.16], [6.204, 1.066, 14.675], [7.737, 13.043, 2.059], [2.819, 4.524, 14.186], [14.541, 1.589, 7.739], [1.161, 1.535, 4.154], [12.169, 1.444, 8.14], [1.534, 11.225, 2.024], [11.008, 13.71, 10.694], [5.072, 4.292, 11.713], [0.818, 8.813, 13.336], [14.32, 4.227, 10.106], [5.568, 6.628, 7.113], [9.2, 9.578, 7.617], [14.174, 14.587, 0.676], [12.093, 4.624, 13.085], [12.13, 1.005, 10.452], [2.031, 4.909, 2.802], [7.764, 6.68, 10.054], [2.424, 13.32, 8.048], [11.067, 10.023, 6.232], [10.944, 7.117, 2.435], [5.945, 3.747, 9.564], [6.027, 2.253, 6.46], [6.43, 12.071, 6.24], [10.037, 3.882, 3.983], [6.963, 4.332, 13.064], [4.206, 13.45, 2.075], [4.087, 11.885, 10.753], [1.892, 6.563, 7.927], [3.508, 1.14, 11.242], [11.744, 13.364, 3.372], [6.512, 10.127, 4.966], [14.363, 9.187, 5.982], [5.457, 4.043, 1.663], [1.453, 8.936, 2.539], [14.641, 7.045, 14.558], [10.693, 4.863, 1.915], [8.098, 2.795, 3.304]]}}, "run_times": ["melt and quench on a learned NEP in LAMMPS, and an anneal on PET-MAD-S 1.6, 6 runs (97 to 103 atoms): 620 to 705 s each on 4 vCPUs (Intel Xeon).", "r²SCAN+rVV10 relaxation in VASP, 6 runs (97 to 103 atoms): 350 to 1,711 s each on 16 vCPUs (AMD EPYC, Intel Xeon).", "r²SCAN response to a field in VASP, 4 runs (97 to 103 atoms): 839 to 1,569 s each on 16 vCPUs (AMD EPYC, Intel Xeon).", "r²SCAN+rVV10 force constants in VASP, 4 runs (97 to 103 atoms): 381 to 1,048 s each on 16 vCPUs (AMD EPYC, Intel Xeon).", "r²SCAN+rVV10 elastic constants in VASP, 6 runs (97 to 103 atoms): 562 to 1,424 s each on 16 vCPUs (AMD EPYC, Intel Xeon).", "HSE06 levels in VASP, 4 runs (97 to 103 atoms): 119 to 260 s each on 16 vCPUs (AMD EPYC).", "r²SCAN optical spectrum in VASP, 4 runs (97 to 103 atoms): 343 to 481 s each on 16 vCPUs (AMD EPYC)."]}